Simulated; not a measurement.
{"formula": "Fr2NaVF6", "space_group": "C2/m", "property": "magnetic ground state among collinear orders", "method": {"name": "r²SCAN+U (U = 1 eV on V)", "program": "dft", "known_error": "On oxides and halides with a U in our tests, it told rightly whether a magnet has a net moment or is an antiferromagnet in 158 of 184, missed measured ordered moments by 0.3 μB on average, and gave an order to 10 of 11 that really have none."}, "notes": ["The moments are spins alone, and a site's is that within a sphere whose radius is about 0.4 of its atom's shortest bond.", "A label such as V1 counts that element's sites, in the structure's order.", "The values with spin–orbit coupling rest on a further run, with no atom moved and the spins started along c. All the others leave it out.", "Nearly all the compounds of Fr from which the hull is built are copies of like elements' compounds, so a missing competing phase is likelier than usual.", "In our tests on five chlorides and bromides, the gap in r²SCAN with a U was up to 1.5 eV too narrow. We have tested no fluoride, whose gap may be several eV too narrow.", "With a U, an order of the d orbitals can distort a crystal far more than it really does."], "caution": "Some of these results are doubtful; see the notes after them.", "values": {"magnetic_order": "ferromagnetic", "kind_of_order_is_decided_in_this_method": false, "net_moment_μB_per_formula_unit": 2.0, "magnetisation_T": 0.13, "site_moments_μB": {"V1": 1.55, "V2": 1.54}, "with_spin_orbit": {"sizes_of_spin_moments_μB": {"V": 1.54}, "net_spin_moment_μB_per_formula_unit": 2.0}, "without_it_on_the_same_k_points": {"sizes_of_spin_moments_μB": {"V": 1.54}, "net_spin_moment_μB_per_formula_unit": 2.0}, "list_of_orders": [{"order": "spins opposed in 1/3 of the V1–V2 pairs at 6.30 Å and all of the V1–V1 pairs at 6.36 Å", "energy_meV_per_magnetic_atom": 0.0}, {"order": "spins opposed in 2/3 of the V1–V2 pairs at 6.30 Å and none of the V1–V1 pairs at 6.36 Å", "energy_meV_per_magnetic_atom": 0.0}, {"order": "spins opposed in 1/3 of the V1–V2 pairs at 6.30 Å and none of the V1–V1 pairs at 6.36 Å", "energy_meV_per_magnetic_atom": 0.0}, {"order": "parallel spins", "energy_meV_per_magnetic_atom": 0}, {"order": "spins opposed in all of the V1–V2 pairs at 6.30 Å and none of the V1–V1 pairs at 6.36 Å", "energy_meV_per_magnetic_atom": 0.1}]}, "structure": {"cell": {"a": 11.055, "b": 6.356, "c": 10.873, "beta": 109.95}, "sites": [["Fr", "4i", 0.127, 0, 0.3831], ["Fr", "4i", 0.2836, 0, 0.8469], ["Na", "4i", 0.4031, 0, 0.2093], ["V", "2a", 0, 0, 0], ["V", "2d", 0, 0.5, 0.5], ["F", "4i", 0.1831, 0, 0.109], ["F", "4i", 0.3984, 0, 0.6168], ["F", "8j", 0.0379, 0.2206, 0.8921], ["F", "8j", 0.1087, 0.2897, 0.6157]], "relaxed_in": "r²SCAN+U (U = 1 eV on V)", "starting_structure": "a guess, made by putting other elements into another crystal's structure, with its cell estimated from like compounds, by learned potentials and a fit to DFT's volumes"}, "ground_state": {"method": "r²SCAN+U", "program": "dft", "energy_above_hull_meV_per_atom": 0}, "notes_on_the_results": {"notes": ["By their coarse meshes of k-points, the list's energies can be several meV off.", "The lowest orders that were compared lie within 1 meV per magnetic atom of each other, so in this method the crystal would order only below about 10 K, if at all, unless other pairs of spins couple more strongly.", "The crystal's structure is within 0.1 Å of space group R-3m.", "The crystal's relaxation began in space group R-3m with 20 atoms in the primitive cell, and didn't keep that symmetry.", "The magnetic order is undecided, since the lowest states are too close to rank with confidence. One of them has opposed spins and no net moment, and the values are for another.", "This is the lowest state found from ten collinear starts. The list's distances and energies, per V, are from rougher runs with fewer k-points, on the structure relaxed from parallel spins. With the full k-points, and relaxed only where that promised a gain, the best other state lies within 0.1 meV per V of it. The list leaves out further states, from 0.0 up.", "The electrons with a U may settle in several states, and this is the lowest that a search found in this cell. The orbitals with a U have less symmetry than the starting structure, and the atoms were free to follow. A run that starts from free atoms' orbitals, with high parallel spins, ends instead in a metal. Before DFT's relaxation, which may have begun from a structure that a learned potential had relaxed, that lies 46 meV per atom above the lowest state that a search of the orbitals finds."]}}